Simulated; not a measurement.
{"material": "Fm-3m Pt(111) on Immm CsS(010)", "family": "metals on semiconductors and insulators", "design": {"substrate": "CsS", "film": "Pt", "fit": 1}, "method": "One abrupt interface between two stoichiometric slabs in vacuum, at 0 K, with the film strained to the substrate. Indices are on the axes of each space group's standard setting. Each crystal was relaxed beforehand in r²SCAN+rVV10 in VASP. The learned potential PET-MAD ranked its faces and endings, and with D3 chose the arrangement, and but for magnetic metals and some other magnets set the film's thinning and inner displacements and each slab's far face, which DFT holds as they are. r²SCAN+rVV10 in our DFT code (PAW, 480 eV, dipole correction) relaxed up to 6 Å on each side of the interface, and the same atoms of each slab alone, for up to three pairs of endings. The values are those of the pair with the highest work of separation less the cost of its two cuts, which is the potential's less what the bare slabs gain in DFT. Band edges are those of the unstrained bulk crystals in HSE06, plus any spin–orbit shift from r²SCAN in VASP, lined up by the atoms' potentials in each slab's middle, and followed to the interface along any field there.", "check_against_measurements": {"summary": "The barriers were compared with published measurements on 249 pairs, whatever face was measured and with a pair's two barriers related by its measured gap, and were 0.45 eV off for electrons and 0.53 for holes (root mean square), with the largest misses on wide gaps. Their differences between two substrates under one metal beat predicting none, though for electrons only narrowly without the gaps of over 5 eV, but those between two metals on one substrate didn't: they were 0.44 eV off against 0.38, though 70% of those measured at 0.2 eV or more had the right sign. The works were compared with those of 62 pairs, mostly from liquid drops on ceramics or glass and then raised by 28% (the median by which the solid metals' calculated surface energies exceed their liquids' measured surface tensions), and were 0.76 J/m² too high on average, most of all on nitrides, SiC and diamond, and their differences were worse than predicting none (1.04 against 0.54 J/m²). The dipole is unchecked. Where two metals' barriers were calculated to differ by 0.65 eV or more, the measured difference was typically a third of that, so a ranking of metals is the calculation's, and may not hold in real contacts. The 25 electron barriers that were calculated at 0.6 eV or less, with 1.5 eV or more for holes, were 0.5 eV too low on average. About a fifth of the library was added after this comparison: most of its magnets, ordered alloys and semimetals, every crystal of over 24 atoms, and those with Pr, Nd or a noble gas. Eleven electron barriers with those metals, seven of them Cr's, were then 0.77 eV off, or 0.43 without Cr on BN, which was 2.2 eV too low. Three more were stopped unfinished.", "properties": {"electron barrier": {"bar": "missed, with an error in a change of substrate of 0.63 eV, against a bar of 0.40 and 1.31 for predicting no change", "least_change_taken_as_resolved": "0.65 eV"}, "hole barrier": {"bar": "missed, with an error in a change of substrate of 0.80 eV, against a bar of 0.40 and 1.71 for predicting no change", "least_change_taken_as_resolved": "0.8 eV"}}, "failed": {"a barrier's change between two metals on one substrate": "an error of 0.44 eV, against a bar of 0.40 and 0.38 for predicting no change", "work of separation": "an error in a change of 1.04 J/m², against a bar of 0.45 and 0.54 for predicting no change"}}, "known_limit": "Against measurements of liquid metals on crystals with a gap, this method's works of separation did worse than predicting no change. They are those of ideal, clean faces, and can be many times the measured ones, above all on diamond, SiC and nitrides. Our DFT code often warns that a k-mesh, which is shifted off Γ, lacks the crystal's symmetry. For 107 bulk crystals with that warning, the HSE06 gaps were within 0.1 eV of VASP's. Its effect on the slabs is untested.", "warnings": ["Nothing tests how far the two crystals would react in time, or whether this interface could be grown. Other faces, endings or oxygen contents can give very different values."], "caution": "Some of these results are doubtful; see the notes after them.", "substrate": {"formula": "CsS", "space_group": "Immm", "lattice_lengths_A": [5.132, 7.331, 8.886], "face": "(010)", "cells_in_the_ending": 1, "outer_planes_before_relaxing": "S, Cs₂ at 1.1 Å, S at 2.1 Å", "on_the_relaxed_bare_face": "each element's outermost atom lies at a depth of 0.0 Å for S and 1.0 Å for Cs", "hse06_gap_eV": 2.7, "r2scan_rvv10_gap_without_spin_orbit_coupling_eV": 1.91, "spin_orbit_coupling_included": true, "bare_ionisation_energy_eV": 4.1, "bare_electron_affinity_eV": 1.4}, "film": {"formula": "Pt", "space_group": "Fm-3m", "lattice_lengths_A": [3.935, 3.935, 3.935], "face": "(111)", "cells_in_the_ending": 1, "outer_planes_before_relaxing": "Pt, Pt at 2.3 Å", "note": "The lattice lengths are the unstrained crystal's, and the bare levels the strained film's.", "bare_work_function_eV": 5.78}, "fit": "13 cells of Pt(111) on 2 of CsS(010), with [13-4] along [10-1], in 91.2 Å² and 118 atoms; the film is strained by +2.3% and +2.3% in the plane and −2.7% along its normal", "values": {"electron_barrier_eV": 2.1, "hole_barrier_eV": 0.61, "work_of_separation_J_per_m2": 1.36, "shortest_distance_across_A": 2.24, "interface_dipole_eV": 2.28}, "standard_errors": {}, "definitions": {"electron_barrier_eV": "The substrate's conduction edge less the Fermi level.", "hole_barrier_eV": "The Fermi level less the substrate's valence edge.", "work_of_separation_J_per_m2": "The energy to part the interface into two relaxed slabs, with the film still strained.", "shortest_distance_across_A": "The shortest distance between an atom of the substrate and one of the film.", "interface_dipole_eV": "How far joining raises the film's levels against the substrate's, from where a common vacuum level puts them."}, "search": ["the learned potential PET-MAD, with D3's dispersion, relaxed 32 placings, and has a work of separation of 1.36 J/m² for this one", "CsS ends, before relaxing and in one cell of its face, in S, Cs₂ at 1.1 Å, S at 2.1 Å"], "other_endings": [], "bonding": "shortest distance across 2.24 Å (Pt–S, the film's atom first); contacts within 1.17 times their covalent radii and 0.7 Å of both atoms' shortest: Pt–S 6.6 per nm² at 2.24–2.28 Å, Pt–Cs 6.6 per nm² at 3.32–3.93 Å", "structure": {"cell_A": [[5.132, 8.886, 0.0], [-5.132, 8.886, 0.0], [0.0, 0.0, 43.2]], "symbols": "S Cs Cs S S Cs Cs S S Cs Cs S S Cs Cs S S Cs Cs S S Cs Cs S S Cs Cs S S Cs Cs S S Cs Cs S S Cs Cs S Pt Pt Pt Pt Pt Pt Pt Pt Pt Pt Pt Pt Pt Pt Pt Pt Pt Pt Pt Pt Pt Pt Pt Pt Pt Pt Pt Pt Pt Pt Pt Pt Pt Pt Pt Pt Pt Pt Pt Pt Pt Pt Pt Pt Pt Pt Pt Pt Pt Pt Pt Pt Pt Pt Pt Pt Pt Pt Pt Pt Pt Pt Pt Pt Pt Pt Pt Pt Pt Pt Pt Pt Pt Pt Pt Pt Pt Pt", "substrate_atoms": 40, "positions_from_the_learned_potential_A": [[-2.56, 13.33, 6.74], [0.01, 6.44, 7.68], [0.01, 2.44, 7.67], [-2.56, 13.32, 8.86], [0.0, 8.88, 10.26], [-2.56, 10.96, 11.36], [2.57, 6.81, 11.37], [0.0, 8.89, 12.37], [-2.57, 13.33, 13.93], [0.0, 6.54, 14.99], [0.0, 2.35, 14.99], [-2.57, 13.33, 16.04], [0.0, 0.0, 17.6], [-2.58, 10.99, 18.76], [2.55, 6.74, 18.69], [5.08, 8.84, 19.7], [-2.68, 12.95, 21.74], [0.38, 6.82, 22.34], [-0.31, 2.01, 22.37], [-2.8, 12.61, 23.91], [-2.56, 4.45, 6.74], [0.01, 15.33, 7.68], [0.01, 11.32, 7.67], [-2.56, 4.44, 8.86], [0.0, 17.77, 10.26], [2.57, 10.96, 11.36], [-2.56, 6.81, 11.37], [0.0, 17.77, 12.37], [2.57, 13.33, 13.93], [0.0, 15.42, 14.99], [0.0, 11.24, 14.99], [2.57, 13.33, 16.04], [0.0, 8.89, 17.6], [2.59, 11.03, 18.68], [-2.54, 6.8, 18.8], [0.05, 8.95, 19.7], [-2.51, 4.83, 21.81], [-0.31, 15.55, 22.35], [0.21, 11.12, 22.39], [-2.41, 5.0, 23.96], [-1.62, 7.8, 36.46], [-0.04, 7.34, 34.23], [-3.2, 8.25, 32.05], [-1.63, 7.81, 29.85], [-0.09, 7.31, 27.64], [-0.34, 8.96, 25.4], [0.36, 5.75, 36.46], [1.93, 5.29, 34.23], [-1.23, 6.2, 32.05], [0.34, 5.75, 29.86], [1.93, 5.29, 27.67], [1.6, 6.95, 25.47], [-2.8, 12.58, 36.46], [-1.23, 12.12, 34.23], [0.75, 4.15, 32.05], [-2.81, 12.58, 29.85], [-1.24, 12.13, 27.66], [-1.58, 13.83, 25.37], [-2.41, 5.06, 36.46], [-0.83, 4.61, 34.23], [1.14, 14.4, 32.05], [-2.4, 5.07, 29.85], [-0.81, 4.6, 27.61], [-1.14, 6.35, 25.35], [-0.43, 3.01, 36.46], [1.14, 2.56, 34.23], [3.12, 12.35, 32.05], [-0.44, 3.02, 29.86], [1.16, 2.57, 27.65], [0.62, 4.2, 25.38], [-3.59, 9.85, 36.46], [-2.01, 9.39, 34.23], [-0.04, 1.42, 32.05], [-3.59, 9.85, 29.87], [-2.02, 9.43, 27.61], [-2.34, 10.8, 25.3], [1.94, 11.22, 36.46], [3.51, 10.76, 34.23], [0.35, 11.67, 32.05], [1.94, 11.21, 29.87], [3.5, 10.79, 27.64], [3.15, 12.13, 25.34], [3.91, 9.16, 36.46], [-4.78, 8.71, 34.23], [2.33, 9.62, 32.05], [3.9, 9.17, 29.87], [-4.76, 8.69, 27.71], [0.01, 1.33, 25.51], [0.75, 16.0, 36.46], [-2.8, 6.66, 34.23], [4.3, 7.57, 32.05], [0.74, 15.99, 29.86], [-2.81, 6.64, 27.66], [-3.22, 8.22, 25.42], [1.15, 8.48, 36.46], [2.72, 8.02, 34.23], [-0.44, 8.93, 32.05], [1.13, 8.46, 29.86], [2.73, 8.03, 27.71], [2.33, 9.56, 25.38], [3.12, 6.43, 36.46], [-0.44, 14.86, 34.23], [1.54, 6.88, 32.05], [3.13, 6.42, 29.86], [-0.43, 14.82, 27.59], [4.27, 7.66, 25.45], [-0.04, 13.27, 36.46], [1.54, 12.81, 34.23], [-1.62, 13.72, 32.05], [-0.04, 13.27, 29.87], [1.56, 12.82, 27.68], [1.03, 14.46, 25.37], [-0.83, 10.53, 36.46], [0.75, 10.07, 34.23], [-2.41, 10.98, 32.05], [-0.84, 10.53, 29.86], [0.76, 10.05, 27.7], [0.39, 11.64, 25.54]], "relaxed_positions_A": [[-2.56, 13.33, 6.74], [0.01, 6.44, 7.68], [0.01, 2.44, 7.67], [-2.56, 13.32, 8.86], [0.0, 8.88, 10.26], [-2.56, 10.96, 11.36], [2.57, 6.81, 11.37], [0.0, 8.89, 12.37], [-2.57, 13.33, 13.93], [0.0, 6.54, 14.99], [0.0, 2.35, 14.99], [-2.57, 13.33, 16.04], [0.0, 0.0, 17.6], [-2.58, 10.98, 18.65], [2.55, 6.71, 18.64], [5.08, 8.87, 19.7], [-2.59, 13.22, 21.14], [0.48, 6.78, 22.31], [-0.11, 2.25, 22.24], [-2.82, 12.6, 24.06], [-2.56, 4.45, 6.74], [0.01, 15.33, 7.68], [0.01, 11.32, 7.67], [-2.56, 4.44, 8.86], [0.0, 17.77, 10.26], [2.57, 10.96, 11.36], [-2.56, 6.81, 11.37], [0.0, 17.77, 12.37], [2.57, 13.33, 13.93], [0.0, 15.42, 14.99], [0.0, 11.24, 14.99], [2.57, 13.33, 16.04], [0.0, 8.89, 17.6], [2.58, 10.97, 18.63], [-2.55, 6.84, 18.79], [0.05, 8.94, 19.7], [-2.5, 4.91, 22.0], [-0.39, 15.57, 22.32], [-0.0, 11.23, 22.31], [-2.42, 5.02, 24.1], [-1.61, 7.79, 36.5], [-0.04, 7.33, 34.27], [-3.2, 8.24, 32.09], [-1.64, 7.8, 29.91], [-0.1, 7.31, 27.7], [-0.36, 8.97, 25.46], [0.36, 5.74, 36.5], [1.94, 5.28, 34.27], [-1.22, 6.19, 32.09], [0.35, 5.74, 29.91], [1.92, 5.27, 27.73], [1.57, 6.96, 25.55], [-2.8, 12.57, 36.5], [-1.22, 12.12, 34.27], [0.75, 4.14, 32.09], [-2.79, 12.57, 29.9], [-1.23, 12.12, 27.71], [-1.59, 13.84, 25.45], [-2.4, 5.06, 36.5], [-0.83, 4.6, 34.27], [1.14, 14.39, 32.09], [-2.4, 5.06, 29.91], [-0.84, 4.6, 27.68], [-1.12, 6.37, 25.4], [-0.43, 3.01, 36.5], [1.15, 2.55, 34.27], [3.12, 12.34, 32.09], [-0.44, 3.01, 29.91], [1.15, 2.56, 27.71], [0.6, 4.19, 25.47], [-3.59, 9.84, 36.5], [-2.01, 9.38, 34.27], [-0.04, 1.41, 32.09], [-3.59, 9.85, 29.91], [-2.01, 9.41, 27.7], [-2.35, 10.82, 25.4], [1.94, 11.21, 36.5], [3.52, 10.75, 34.27], [0.36, 11.66, 32.09], [1.94, 11.2, 29.92], [3.51, 10.78, 27.69], [3.16, 12.11, 25.37], [3.91, 9.16, 36.5], [-4.77, 8.7, 34.27], [2.33, 9.61, 32.09], [3.9, 9.17, 29.91], [-4.77, 8.69, 27.78], [-0.0, 1.32, 25.53], [0.76, 15.99, 36.5], [-2.8, 6.65, 34.27], [4.3, 7.56, 32.09], [0.74, 15.98, 29.92], [-2.82, 6.64, 27.72], [-3.22, 8.24, 25.51], [1.15, 8.47, 36.5], [2.73, 8.02, 34.27], [-0.43, 8.93, 32.09], [1.12, 8.45, 29.91], [2.71, 8.02, 27.78], [2.32, 9.56, 25.45], [3.12, 6.42, 36.5], [-0.43, 14.85, 34.27], [1.54, 6.88, 32.09], [3.14, 6.41, 29.92], [-0.43, 14.82, 27.68], [4.26, 7.65, 25.53], [-0.03, 13.26, 36.5], [1.54, 12.8, 34.27], [-1.62, 13.71, 32.09], [-0.03, 13.25, 29.91], [1.58, 12.81, 27.72], [1.0, 14.46, 25.44], [-0.82, 10.52, 36.5], [0.75, 10.07, 34.27], [-2.41, 10.98, 32.09], [-0.84, 10.52, 29.92], [0.76, 10.05, 27.76], [0.41, 11.63, 25.58]], "largest_force_eV_per_A": 0.033}, "notes_on_the_results": {"warnings": ["The crystals have begun to react or mix, and the values include that. These atoms have lost at least half of their shortest bonds to their own crystal, and are bonded to the other: 1 S of CsS (from S to Pt).", "The calculated cell of CsS differs in shape from its measured one by over 5%, so the fit and the strains may not be the real crystal's."]}, "run_times": ["structure search with the learned potential PET-MAD and D3 (118 atoms): 149 s on 16 vCPUs (AMD EPYC).", "r²SCAN+rVV10 potentials and edges of a bulk crystal in our DFT code (4 atoms): 5 s on 16 vCPUs (AMD EPYC).", "HSE06 band edges of a bulk crystal in our DFT code (4 atoms): 7 s on 16 vCPUs (AMD EPYC).", "r²SCAN+rVV10 relaxation of a slab in our DFT code, 3 runs (40 to 118 atoms): 31 to 375 s each on 16 vCPUs (AMD EPYC).", "r²SCAN+rVV10 single point of a slab in our DFT code, 3 runs (40 to 118 atoms): 39 to 513 s each on 16 vCPUs (AMD EPYC)."]}